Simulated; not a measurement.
{"formula": "Pt2In2O7", "space_group": "Fd-3m", "property": "Seebeck coefficient against doping and temperature", "of": {"carriers": "holes"}, "method": {"name": "Boltzmann equation at a constant relaxation time, on HSE06's bands with spin–orbit coupling, as our own script fitted them to its levels and r²SCAN's", "program": "The DFT code and BoltzTraP2 26.3.1", "known_error": "In our only tests with gaps over 1 eV in r²SCAN, on three oxides and TiCoSb, whose gaps reach 2.2 eV, it fell short of all 14 measured coefficients, typically by a third."}, "notes": ["BoltzTraP2 interpolated the bands from 20 k-points that symmetry leaves distinct, and misses further points near the edges by about 10 meV.", "Each mass is that of one parabolic band with as many holes and the same conductivity or Seebeck coefficient.", "While one sign of carrier conducts, the coefficient depends on how the relaxation time changes with energy, and not on its length. The second set of values has scattering in proportion to the density of states, which in doped crystals missed measurements by more, nearly always falling short, and sometimes had the wrong sign.", "Doping only moves the Fermi level in the static crystal's bands, which is crude at 10²¹ per cm³. Phonon drag and polarons are left out, and whether the crystal can be so doped or so heated isn't calculated.", "The remaining notes are on the crystal's structure and ground state.", "In our tests on compounds of Rh, Ir, Pd, Pt or Au with oxygen or a halogen, the gap in r²SCAN was typically 30 to 50% narrower than HSE06's, which may itself be too wide.", "With spin–orbit coupling a gap in r²SCAN is usually too narrow, so it needn't be nearer the real one than the gap without."], "caution": "Some of these results are doubtful; see the notes after them.", "values": {"net_doping_per_cm3": [1e+18, 1e+19, 1e+20, 1e+21], "seebeck_coefficient_microvolt_per_K": {"300 K": [583, 386, 200, 74], "600 K": [693, 495, 301, 137], "900 K": [763, 565, 369, 188]}, "seebeck_coefficient_with_scattering_by_density_of_states_microvolt_per_K": {"300 K": [518, 322, 139, 18], "600 K": [615, 417, 223, 58], "900 K": [679, 480, 284, 103]}, "conductivity_over_relaxation_time_1e18_per_ohm_m_s": {"300 K": [0.012, 0.12, 1.2, 8.8], "600 K": [0.0095, 0.094, 0.92, 7.5], "900 K": [0.007, 0.07, 0.69, 5.9]}, "fermi_level_below_the_valence_band_top_eV": {"300 K": [-0.11, -0.05, 0.02, 0.14], "600 K": [-0.29, -0.17, -0.05, 0.11], "900 K": [-0.5, -0.32, -0.14, 0.06]}, "conductivity_mass_in_electron_masses": {"300 K": [2.3, 2.3, 2.4, 3.2], "600 K": [3.0, 3.0, 3.1, 3.8], "900 K": [4.0, 4.0, 4.1, 4.8]}, "seebeck_mass_in_electron_masses": {"300 K": [2.0, 2.0, 2.1, 2.6], "600 K": [2.3, 2.4, 2.4, 2.7], "900 K": [2.7, 2.7, 2.7, 2.9]}, "highest_power_factor_over_relaxation_time_1e10_W_per_m_K2_s": {"300 K": 5.2, "600 K": 14, "900 K": 21}, "doping_at_that_power_factor_per_cm3": {"300 K": 3e+20, "600 K": 9e+20, "900 K": 1e+21}, "seebeck_coefficient_at_that_power_factor_microvolt_per_K": {"300 K": 128, "600 K": 141, "900 K": 188}, "gap_of_these_bands_eV": 3.59}, "structure": {"origin_choice": 2, "cell": {"a": 9.993}, "sites": [["Pt", "16c", 0, 0, 0], ["In", "16d", 0.5, 0.5, 0.5], ["O", "8b", 0.375, 0.375, 0.375], ["O", "48f", 0.3426, 0.125, 0.125]], "relaxed_in": "r²SCAN", "starting_structure": "a calculated one from the Materials Project"}, "ground_state": {"method": "r²SCAN", "program": "dft", "energy_above_hull_meV_per_atom": 0, "magnetic_order": "none"}, "notes_on_the_results": {"notes": ["The bands are r²SCAN's, corrected by a fit to HSE06's own levels at 31 k-points. Near the edges the fit misses a point that is left out of it by about 29 meV, on average.", "The bands have a gap of 3.59 eV, against a gap of 2.53 eV in r²SCAN with spin–orbit coupling.", "Within 0.3 eV of their top, the valence bands have maxima at Γ (one valley), at Γ (one valley, shared by 2 bands, 0.28 eV lower) and at X (3 valleys, 0.29 eV lower). Near the conduction band's bottom the fit misses one of HSE06's own levels by 40 meV. Valleys with a barrier of under 15 meV between them count as one.", "The highest power factor is sought among the dopings of 10¹⁷ to 10²¹ per cm³ that give the coefficient the carriers' own sign, and leave the Fermi level within 0.5 eV of the gap. At 900 K it is still rising at one of those limits."]}, "run_times": {"this_property": ["r²SCAN+SOC single point with band energies, 4 runs (22 atoms, 4×4×4 k-mesh): from 9 s (bands at 3 k-points) to 19 s (bands at 32 k-points) on 16 vCPUs (AMD EPYC), summing to 52 s.", "Gaussian-process model of a hybrid's correction to the bands, 3 runs: 1 s each on 4 vCPUs (Intel Xeon), summing to 3 s.", "HSE06+SOC single point with band energies, 3 runs (22 atoms, 16 k-points, light settings): from 46 s (bands at 9 k-points) to 1.9 min (bands at 10 k-points) on 32 vCPUs, summing to 3.5 min.", "BoltzTraP2, band interpolation and Boltzmann transport (22 atoms, 16 bands, 20 irreducible k-points): 7 s on 4 vCPUs (Intel Xeon).", "BoltzTraP2, band interpolation and search for valleys (22 atoms, 16 bands, 20 irreducible k-points): 3 s on 4 vCPUs (Intel Xeon).", "Together these used 2.1 vCPU-hours."]}}